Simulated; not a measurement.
{"film": "amorphous Ta₂O₅", "guest": "Ag", "method": "Plane-wave PAW DFT in our DFT code, at Γ, in fixed periodic cells with one added atom of the guest. Many starts were proposed by a learned potential, and r²SCAN found every structure here, with a cutoff of 330 eV, coarse grids and a held total spin. Energies are single points at those structures, with a free spin and the program's search for lower electronic states, in r²SCAN, r²SCAN+rVV10 and PBEsol at 570 eV, and in HSE06 and DD-PBE0 at 510 eV. (The cutoffs are smooth, and the program's warnings quote their upper ends, 10% higher.) Another method may prefer another site, spin or path than r²SCAN's. DD-PBE0 is PBE0 with 1/ε∞ of exact exchange, here 0.23. A full shell with a wide gap was tested for a magnetic state only in r²SCAN. There is no spin–orbit coupling, and no thermal or zero-point term. A cell's highest filled and lowest empty Kohn–Sham levels are given where they lie at the guest, shifted for its images, which can put them outside the gap.", "cells": "The film is modelled by 6 periodic cells, with no surface, which were chosen from 8 for a low energy and a wide gap. First the learned potential PET-MAD-S 1.6 quenched them from the melt at a median rate of about 70 K/ps, with springs to keep hot anions from pairing. r²SCAN, in an earlier build of our DFT code, then aged each by keeping whichever of over 100 local disturbances lowered it, and r²SCAN+rVV10 relaxed it to zero stress. This record uses 3 of them.", "check_against_measurements": "We found no measured energy of solution or charge level to check these against. Ten ions' bonds in silica, two silicate glasses and As₂Se₃ were a mean of 3.7% from those in X-ray absorption, and mostly too long, which missed our mark of 3%. The measured ions have compensating charges nearby, which these lack, and six are in a glass of another composition.", "known_errors": "Cells scatter by a median 0.14 eV, and in 10 trials another seed's first search moved the stablest energy by a mean of 0.15 eV (each about 6% of a typical one), and at worst by 0.65 eV. In cells four times as large, 9 energies at charge +1 moved by a mean of 0.02 eV (about 1%), 16 at +2 by 0.10 eV (2%), and 10 at higher charges by 0.25 eV (5%), and at worst by 0.53 eV. About a tenth of charged sites have a potential that is centred away from the guest, and can be further off. VASP's r²SCAN, at the same structures, differed from 21 energies of solution by a mean of 0.04 eV (1.5%). A search twice as hard found a site over 0.1 eV lower for 16 of 81 charges, and ended that much higher for 3. Real films have rarer and deeper sites, and other defects, than a few small cells do, and their density may differ.", "film_alone": {"atoms_in_a_cell": {"O": 75, "Ta": 30}, "density_g_per_cm3": 7.82, "r²SCAN_permittivity_at_Γ_as_a_median_of_three_cells": {"static": 22.33, "optical": 4.35}, "gap_at_Γ_eV": {"r²SCAN": 3.74, "r²SCAN+rVV10": 3.73, "PBEsol": 3.27, "HSE06": 4.81, "DD-PBE0": 5.39}}, "definitions": "An energy of solution is that of moving one atom from its own crystal (fcc Ag, relaxed in each semilocal method on a dense mesh), or from the vacuum, to the lowest site found in a cell. Any electrons go to or from the middle of that method's gap. A real contact sets another Fermi level, and each eV higher adds the charge × 1 eV, so a negative energy needn't mean that the metal dissolves. A charge is the whole cell's, and needn't be the guest's oxidation state. Its images are corrected by Kumagai and Oba's scheme. Charges from −1 to +2 were tried. A learned potential relaxed over 100 starts in a cell, in its voids and its bonds, and at each charge r²SCAN relaxed the lowest few and some others. In cell 1 r²SCAN also started from low sites found there for Sn, In and Mo. In cell 2 r²SCAN also started from low sites found there for In, Pd and Sn. In cell 3 r²SCAN also started from low sites found there for W, Mo and Ir. The guest replaces no atom, so a slow reaction with the film could end lower. A charge has values only if r²SCAN leaves no loose electron, hole or spin in the film in at least half of the cells, though the film's own bonds may take up or give a pair of electrons. A level under 0 or over the gap lies in a band. Two of the film's atoms count as bonded up to 0.33 Å over their covalent radii's sum, unless both are Si, Ge, B or P and they share two or more N, O or C neighbours. A bond is listed as broken or made only if their distance also changes by over 0.5 Å, and a metal's contacts with metals, Si or Ge aren't listed.", "stablest_charge_at_mid-gap": {"r²SCAN": "+1", "r²SCAN+rVV10": "+1", "PBEsol": "+1", "HSE06": "+1", "DD-PBE0": "+1"}, "its_mean_energy_of_solution_eV": {"from_its_crystal": {"r²SCAN": 0.2, "r²SCAN+rVV10": 0.08, "PBEsol": 0.56}, "from_the_free_atom": {"r²SCAN": -2.67, "r²SCAN+rVV10": -3.09, "PBEsol": -2.52, "HSE06": -2.31, "DD-PBE0": -2.3}}, "references'_moments_μB": {"the_free_atom": 1.0}, "mean_charge_levels_over_the_valence_edge_eV": {"r²SCAN": {"+2/+1": 0.57, "+1/−1": 3.52}, "r²SCAN+rVV10": {"+2/+1": 0.58, "+1/−1": 3.49}, "PBEsol": {"+2/+1": 0.46, "+1/−1": 3.04}, "HSE06": {"+2/+1": 1.02, "+1/−1": 4.35}, "DD-PBE0": {"+2/+1": 1.32, "+1/−1": 4.61}}, "methods_agree_on": {"the_stablest_charge": true, "the_sign_from_its_crystal": true, "the_sign_from_the_free_atom": true}, "by_charge": {"−1": {"mean_from_its_crystal_eV": {"r²SCAN": 3.5, "r²SCAN+rVV10": 3.33, "PBEsol": 3.38}, "mean_from_the_free_atom_eV": {"r²SCAN": 0.62, "r²SCAN+rVV10": 0.16, "PBEsol": 0.29, "HSE06": 1.57, "DD-PBE0": 1.53}, "r²SCAN_lowest_sites": {"cell 1": {"from_its_crystal_eV": 3.51, "charge_correction_in_that_eV": 0.07, "film's_bonds_changed": {"broken": {"Ta–O": 4}, "made": {"Ta–O": 5}}, "neighbours_Å": "O 2.45, O 2.64, Ta 2.79, Ta 2.85", "guest's_Bader_charge_e": 0.09, "cell's_moment_μB": 0, "highest_filled_level": {"over_the_film's_valence_edge_eV": 2.67, "share_on_the_guest": 0.32}, "atoms_within_3.6_Å_of_the_guest_xyz": "O 1.82 1.59 0.42; O -1.32 2.12 0.85; Ta -1.04 -1.41 -2.17; O 0.82 -1.98 1.85; Ta 0.12 -2.83 0.29; O -0.12 0.17 -2.86; O -2.27 -0.07 1.87; O 1.18 -2.28 -1.45; O 0.63 0.99 2.73; O -0.29 2.57 -1.56; O -2.61 -0.33 -1.65; Ta -1.12 1.50 2.58; O -1.21 -2.96 -1.13; O 2.23 1.54 -2.28"}, "cell 2": {"from_its_crystal_eV": 3.44, "charge_correction_in_that_eV": 0.05, "film's_bonds_changed": {"made": {"Ta–O": 1}}, "neighbours_Å": "O 2.17, O 2.32, O 2.42, O 2.50", "guest's_Bader_charge_e": 0.73, "cell's_moment_μB": 0, "atoms_within_3.6_Å_of_the_guest_xyz": "O 0.03 -1.85 1.13; O -2.06 0.97 -0.43; O 0.08 2.42 -0.17; O 1.07 -1.11 -1.97; O 2.49 0.99 0.71; O -2.38 -0.97 1.68; O 3.02 -1.21 -0.29; O 0.96 0.36 3.18; O -1.57 1.67 2.47; Ta 1.87 2.79 0.38; O -1.52 -1.44 -2.79; Ta 0.19 -0.48 -3.50; Ta -1.75 3.03 -0.69; Ta -1.82 -2.83 1.24"}, "cell 3": {"from_its_crystal_eV": 3.54, "charge_correction_in_that_eV": 0.08, "film's_bonds_changed": "none", "neighbours_Å": "O 2.35, O 2.39, O 2.50, O 2.69, Ta 2.80, Ta 2.82, Ta 3.09", "guest's_Bader_charge_e": -0.13, "cell's_moment_μB": 0, "highest_filled_level": {"over_the_film's_valence_edge_eV": 2.16, "share_on_the_guest": 0.27}, "atoms_within_3.6_Å_of_the_guest_xyz": "O 0.66 2.23 -0.31; O -1.10 1.40 1.59; O -0.39 -0.28 -2.45; O 2.11 -1.43 -0.87; Ta 1.71 -1.87 1.18; Ta 0.39 -2.16 -1.78; Ta -0.94 -0.14 2.67; O -2.35 -1.11 1.62; Ta -2.64 -1.60 -0.14; O 0.14 -1.83 2.55; O -1.54 -2.30 -1.50; O -2.91 0.11 -1.32; Ta -1.59 1.10 -2.64; Ta -0.81 3.13 0.64; O 2.40 -0.47 2.23; O 0.70 -3.26 -0.07; O -1.91 2.50 -1.12; O 3.30 0.78 -0.48"}}}, "+1": {"mean_from_its_crystal_eV": {"r²SCAN": 0.2, "r²SCAN+rVV10": 0.08, "PBEsol": 0.56}, "mean_from_the_free_atom_eV": {"r²SCAN": -2.67, "r²SCAN+rVV10": -3.09, "PBEsol": -2.52, "HSE06": -2.31, "DD-PBE0": -2.3}, "r²SCAN_lowest_sites": {"cell 1": {"from_its_crystal_eV": 0.21, "charge_correction_in_that_eV": 0.05, "film's_bonds_changed": {"broken": {"Ta–O": 4}, "made": {"Ta–O": 5}}, "neighbours_Å": "O 2.37, O 2.39, O 2.56, O 2.62", "guest's_Bader_charge_e": 0.76, "cell's_moment_μB": 0, "highest_filled_level": {"over_the_film's_valence_edge_eV": 0.13, "share_on_the_guest": 0.59}, "atoms_within_3.6_Å_of_the_guest_xyz": "O 1.56 0.31 -1.77; O 0.68 2.14 0.83; O -2.31 0.14 -1.11; O 2.27 -1.24 0.38; O -0.95 2.25 -1.34; O -1.55 -2.35 -0.67; O 1.20 -2.47 -1.61; Ta -1.03 3.22 0.36; O -1.93 2.28 1.69; Ta 2.74 -1.31 -1.72; O 2.29 0.67 2.62; Ta -3.33 -1.23 -0.36"}, "cell 2": {"from_its_crystal_eV": 0.05, "charge_correction_in_that_eV": 0.04, "film's_bonds_changed": "none", "neighbours_Å": "O 2.32, O 2.36, O 2.47, O 2.60", "guest's_Bader_charge_e": 0.76, "cell's_moment_μB": 0, "highest_filled_level": {"over_the_film's_valence_edge_eV": 0.15, "share_on_the_guest": 0.62}, "atoms_within_3.6_Å_of_the_guest_xyz": "O -1.97 1.11 -0.51; O 0.06 -2.06 1.14; O 1.08 -0.91 -2.03; O 0.16 2.58 -0.27; O 2.52 1.17 0.62; O -2.28 -0.77 1.61; O 3.05 -1.02 -0.36; O 0.99 0.57 3.05; O -1.53 1.87 2.40; Ta -1.97 -2.60 1.15; O -1.51 -1.27 -2.88; O -2.98 -1.78 -0.58; Ta 1.93 2.98 0.28"}, "cell 3": {"from_its_crystal_eV": 0.35, "charge_correction_in_that_eV": 0.03, "film's_bonds_changed": "none", "neighbours_Å": "O 2.29, O 2.35, O 2.44, O 2.51, O 2.62", "guest's_Bader_charge_e": 0.71, "cell's_moment_μB": 0, "highest_filled_level": {"over_the_film's_valence_edge_eV": 0.35, "share_on_the_guest": 0.55}, "atoms_within_3.6_Å_of_the_guest_xyz": "O 1.30 -1.15 -1.50; O -0.19 1.93 -1.34; O -1.44 0.12 1.97; O 1.26 1.19 1.81; O -2.40 -0.70 -0.80; O -0.61 -2.54 0.76; O 1.37 -1.21 2.10; O -0.60 2.92 0.99; Ta 0.13 0.13 3.17; Ta -1.76 2.65 -0.46; Ta -2.01 -2.48 -0.42; Ta 2.93 -0.02 1.57; O -0.25 0.21 -3.34; Ta 0.26 -1.50 -3.06; O 3.45 -0.76 -0.04"}}}, "+2": {"mean_from_its_crystal_eV": {"r²SCAN": 1.51, "r²SCAN+rVV10": 1.36, "PBEsol": 1.74}, "mean_from_the_free_atom_eV": {"r²SCAN": -1.37, "r²SCAN+rVV10": -1.81, "PBEsol": -1.34, "HSE06": -0.93, "DD-PBE0": -0.93}, "r²SCAN_lowest_sites": {"cell 1": {"from_its_crystal_eV": 1.36, "charge_correction_in_that_eV": 0.2, "film's_bonds_changed": "none", "neighbours_Å": "O 2.13, O 2.16, O 2.24, O 2.34, O 2.69", "guest's_Bader_charge_e": 1.05, "cell's_moment_μB": 1.0, "guest's_Hirshfeld_moment_μB": 0.44, "highest_filled_level": {"over_the_film's_valence_edge_eV": -0.2, "share_on_the_guest": 0.31}, "lowest_empty_level": {"over_the_film's_valence_edge_eV": 0.79, "share_on_the_guest": 0.44}, "atoms_within_3.6_Å_of_the_guest_xyz": "O -1.21 0.46 1.70; O -1.06 1.38 -1.29; O 1.68 -0.58 -1.36; O 0.27 -1.71 1.58; O 2.43 0.57 1.00; O 1.67 2.63 -0.79; Ta -1.35 -1.34 2.60; Ta -0.10 3.13 -0.93; O -1.22 3.00 0.75; O -3.38 0.84 0.23; O -1.58 -3.03 -0.96; O -0.20 -1.86 -3.01; O -2.58 -0.55 -2.39; Ta 3.54 -0.38 -0.25"}, "cell 2": {"from_its_crystal_eV": 1.49, "charge_correction_in_that_eV": 0.19, "film's_bonds_changed": "none", "neighbours_Å": "O 2.14, O 2.14, O 2.25, O 2.27", "guest's_Bader_charge_e": 1.08, "cell's_moment_μB": 1.0, "guest's_Hirshfeld_moment_μB": 0.46, "lowest_empty_level": {"over_the_film's_valence_edge_eV": 0.57, "share_on_the_guest": 0.45}, "atoms_within_3.6_Å_of_the_guest_xyz": "O 0.71 -1.38 -1.48; O -0.49 1.50 1.45; O 1.95 -0.57 0.96; O -1.89 -0.56 -1.12; O -0.44 -2.39 1.53; O 0.07 3.07 -0.79; Ta 1.59 -2.23 1.73; Ta -1.03 -1.99 -2.45; O 2.79 1.90 0.33"}, "cell 3": {"from_its_crystal_eV": 1.67, "charge_correction_in_that_eV": 0.23, "film's_bonds_changed": "none", "neighbours_Å": "O 2.02, O 2.05, O 2.27, O 2.37, O 2.41", "guest's_Bader_charge_e": 1.07, "cell's_moment_μB": 1.0, "guest's_Hirshfeld_moment_μB": 0.47, "highest_filled_level": {"over_the_film's_valence_edge_eV": 0.09, "share_on_the_guest": 0.34}, "lowest_empty_level": {"over_the_film's_valence_edge_eV": 1.0, "share_on_the_guest": 0.46}, "atoms_within_3.6_Å_of_the_guest_xyz": "O -0.53 -1.52 -1.22; O -0.24 1.30 1.56; O -0.94 1.19 -1.70; O 2.34 -0.38 0.00; O -1.97 -0.99 0.98; O 1.67 1.98 -0.96; O 0.20 -1.30 2.47; Ta -1.43 0.03 2.53; O 1.37 -0.28 -2.69; Ta 0.67 1.74 -2.71; Ta -2.48 -2.14 -0.47; Ta 3.00 1.59 0.21; Ta 0.56 -2.09 -2.66; O 2.46 1.31 2.01"}}}}, "charges_with_no_value": {"0": "In r²SCAN an electron lies in the film, away from the guest, in most or all of the cells."}, "doubts": ["Some of these results are doubtful; see the notes after them."], "notes_on_the_results": {"doubts": ["At charge −1 in cell 1, the film ends 0.21 eV lower in r²SCAN once the guest is taken out again, and that gain isn't counted.", "At charge −1 in cell 2, in r²SCAN, r²SCAN+rVV10, PBEsol, HSE06 and DD-PBE0, an electron lies in the film, away from the guest.", "At charge +1 in cell 1, the film ends 0.21 eV lower in r²SCAN once the guest is taken out again, and that gain isn't counted."]}, "run_times": ["the guest's starting places, by geometry alone, 3 runs: 5 s each on 4 vCPUs (AMD EPYC, AMD EPYC 9755).", "relaxations with a learned potential, and not DFT, 24 runs (106 atoms): 4 to 15 s each on one shared H100.", "relaxations at each charge, in r²SCAN at the searches' cutoff, in our DFT code (106 atoms): 64 s on one H200.", "relaxations at each charge, in r²SCAN at the searches' cutoff, in our DFT code, 10 runs (106 atoms): 266 to 758 s each on 4 vCPUs (AMD EPYC 9755).", "single points in r²SCAN, then r²SCAN+rVV10, then PBEsol, with the search for lower states, in our DFT code, 12 runs (105 to 106 atoms): 105 to 937 s each on 8 vCPUs (AMD EPYC, AMD EPYC 9755).", "single points in HSE06, then DD-PBE0, with the search for lower states, in our DFT code, 3 runs (105 atoms): 15 to 18 s each on one H200.", "relaxations of the film with the guest taken out, in r²SCAN at the searches' cutoff, in our DFT code, 3 runs (105 atoms): 176 to 256 s each on 4 vCPUs (AMD EPYC 9755).", "single points in r²SCAN, with the search for lower states, in our DFT code (105 atoms): 230 s on 8 vCPUs (AMD EPYC 9755).", "single points in HSE06, then DD-PBE0, with the search for lower states, in our DFT code, 9 runs (106 atoms): 17 to 58 s each on one H100.", "relaxations at each charge, in r²SCAN at the searches' cutoff, in our DFT code, 2 runs (106 atoms): 54 to 74 s each on one H100.", "the free atom in r²SCAN, in our DFT code (1 atoms): 19 s on 8 vCPUs (AMD EPYC).", "the free atom in r²SCAN+rVV10, in our DFT code (1 atoms): 20 s on 8 vCPUs (AMD EPYC).", "the free atom in PBEsol, in our DFT code (1 atoms): 10 s on 8 vCPUs (AMD EPYC).", "the free atom in HSE06, in our DFT code (1 atoms): 25 s on 8 vCPUs (AMD EPYC).", "the free atom in DD-PBE0, in our DFT code (1 atoms): 23 s on 8 vCPUs (AMD EPYC).", "the guest's own crystal, relaxed in r²SCAN, in our DFT code (1 atoms): 9 s on 8 vCPUs (AMD EPYC).", "the guest's own crystal, relaxed in r²SCAN+rVV10, in our DFT code (1 atoms): 10 s on 8 vCPUs (AMD EPYC).", "the guest's own crystal, relaxed in PBEsol, in our DFT code (1 atoms): 7 s on 8 vCPUs (AMD EPYC)."]}